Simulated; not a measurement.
{"formula": "CsAu", "space_group": "Pm-3m", "property": "each d shell's own U and V, and the gap and moments with them", "method": {"name": "linear response for U and V in r²SCAN, starting from the crystal as relaxed in r²SCAN", "program": "dft", "settings": {"element": "Au"}, "run_in": "r²SCAN+U", "as_run": ["No linear response was run, so there is no U. In the DFT code, in r²SCAN with a first guess of U, every d orbital of Au is at least 98% filled. Our scripts count that as a full shell, which gets no U."], "in_general": "U, the repulsion within a d shell, and V, that with the ligands' p shells, come from their occupations' response to shifted levels, self-consistently in r²SCAN, on the ground state's structure and magnetic order. A U belongs to its functional and orbitals, here the 2+ ions'. Gaps missed measured ones by 0.4 eV on average in chlorides, bromides and chalcogenides, and 1 in oxides. MnF₂'s is over 3 eV too narrow. The DFT code calculates the states, their responses and each U and V. Our own scripts take means, gaps and orbitals' shares from its outputs, and the middle of any V that it gives only as a range."}, "structure": {"cell": {"a": 4.274}, "sites": [["Cs", "1a", 0, 0, 0], ["Au", "1b", 0.5, 0.5, 0.5]], "relaxed_in": "r²SCAN", "starting_structure": "a measured one from the Crystallography Open Database"}, "values": {"mean_U_by_linear_response_in_r²SCAN_in_eV": null, "mean_V_to_the_ligands_by_linear_response_in_r²SCAN_in_eV": null, "band_gap_by_r²SCAN+U+V_in_eV": null, "band_gap_by_r²SCAN+U_with_its_own_U_and_no_V_in_eV": null, "largest_moment_of_an_atom_by_r²SCAN+U+V_in_μB": null}, "notes_on_the_results": {"notes": ["No linear response was run, so there is no U. In the DFT code, in r²SCAN with a first guess of U, every d orbital of Au is at least 98% filled. Our scripts count that as a full shell, which gets no U."]}, "run_times": {"this_calculation": ["r²SCAN+U ground state (2 atoms, 3×3×3 k-mesh): 1 s on 4 vCPUs (AMD EPYC)."]}}